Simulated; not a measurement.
{"step": "CoCl2* → CoCl* + Cl*", "covered_by": "N(CH3)2*, 4 in the cell, or 3.4 a nm²", "face": "CoSi(100)", "about": "Part of a network of reactions for the thermal atomic layer deposition of CoSi on itself. The slab was cut from the crystal at rev-vdW-DF2's lattice (a = 4.419 Å), and is 7.5 Å thick, with its lowest 50% of atoms held and Co and Si outermost. In rev-vdW-DF2 it had the lowest surface energy, by only 1 to 3%, of 29 endings of 6 low-index faces that aren't polar, each in its smallest cell, at chemical potentials midway between those of the film's equilibria with its two neighbouring solids. In rev-vdW-DF2's tests of this slab with Cl, CO and an adatom, a finer k-mesh than the energies' moved an energy of adsorption by up to 0.008 eV (0.5%), a wider cell (where the site was the same) by 0.005 eV (0.3%), and more held layers by 0.01 eV (0.7%), where the percentages are of those energies' mean size. The clean slab has no moment in rev-vdW-DF2, but r²SCAN+rVV10 has a magnetic state that is 20 meV an atom lower, which isn't used.", "method": "Plane-wave PAW DFT in our DFT code. rev-vdW-DF2 made the structures and vibrations, from starts that learned potentials proposed, and r²SCAN+rVV10, optB88-vdW and RPBE are single points on those structures. optB88-vdW is close kin to rev-vdW-DF2, so their agreement shows little. RPBE has no dispersion, so it binds large fragments too weakly, to the slab and to each other. A star marks what is adsorbed. Energies are electronic, with no zero-point energy unless they say so. PET-MAD ran with D3 dispersion. The slab is Co48Si48, with its lowest 48 atoms held, in a cell of 1.17 nm² by 25 Å, with a dipole correction. Its k-mesh is 2×2 shifted for structures and 3×3 for energies, which are extrapolated from a Gaussian smearing of 0.2 eV. Each energy had a search for lower electronic states. rev-vdW-DF2's also tested for a magnet, and the other methods have spin only where it found one. In a bond or a structure the slab's atoms are marked (s) and the layer's (l), and z is from the slab's highest atom under the layer alone. Atoms count as bonded within 1.22 times the sum of their covalent radii plus 0.1 Å, and hollows of different stacking aren't told apart. Wavenumbers are with the slab held still, so by the reduced mass the stretch of a bond to one of its atoms is too low, by up to about half where that atom is much the lighter. The layer is held still too, so the stretch of a heavy atom's bond to one of its light atoms can be several times too low. The layer's copies are spectators, and whatever the equation names is added to them. Every structure has that same count, which stay whole on the slab but are arranged anew, and its energy is taken against the layer alone, as its own search arranged it, which needn't be the lowest way. What is added can squeeze the spectators into the rest of a small cell, which can cost more than on a wide face at this coverage. Only a metal atom that is added, bare or in a complex, may bond to spectators, and not if one of its ligands is their like. Any other bond to one counts as another species, and so as another step. Whether such a layer would form, or last at a process's temperature, isn't tested here. Each reactant and product is at its lowest found, in a cell of its own with the whole layer. But CoCl2* was sought by landing the free molecule, so a lower form may lie behind a barrier. A path may pass through such a form, and the values still count from the given one.", "the_layer_alone_in_rev-vdW-DF2": {"copies_by_their_bonds": {"N to 1 Co and 1 Si": 4}}, "search": "The learned potential PET-MAD began 18 scans and 40 guesses with the bonds half made, tried tops in 112 further arrangements of the spectators, and refined the lowest. DFT tried 2 of its lowest paths, and a lower one may exist. Moves between sites, of the spectators too, are taken to be faster than the step.", "known_errors": ["Against 15 barriers of small molecules on Ru, Rh, Ir and NiAl, derived from measurements (three are those of functionals that match molecular beams, one of them RPBE), the mean absolute error was 0.41 eV (46% of the mean size) in rev-vdW-DF2, 0.50 (55%) in r²SCAN+rVV10, 0.35 (39%) in optB88-vdW and 0.16 (18%) in RPBE. On average rev-vdW-DF2 put the 7 from the gas 0.56 eV (77%) too low, the 5 splittings on the surface 0.29 eV (31%) too low and the 3 recombinations 0.28 eV (22%) too high. In rev-vdW-DF2, 29 differences between them of over 0.2 eV (0.87 on average) were 58% off, and 86% had the right sign. So rev-vdW-DF2 missed our pass mark (0.2 eV and 25%, with differences under 50% off and 85% right in sign). RPBE met it. Trends between faces are barely tested. No measured case had a halogen, a precursor or a large ligand, or was on Mo or a silicide.", "In all 26 whole reactions that were checked against tabulated enthalpies (of metal halides, carbonyls and RuO₄), all four methods put the way from the gaseous precursor to the film too far uphill, by a mean 1.6 to 1.9 eV a molecule (47% to 57% of the mean size). Their spread doesn't show this error, and how it's shared among the steps is unknown.", "That check is of clean faces. Among spectators only two values were checked, water's binding among O on Ru and CO's barrier to burning among O on Rh (with 0.44 of a layer, against the measured 0.5), and the mean absolute error was 0.18 eV (20% of the mean size) in rev-vdW-DF2, 0.33 (37%) in r²SCAN+rVV10, 0.18 (21%) in optB88-vdW and 0.27 (30%) in RPBE. These are too few for a pass.", "A lower arrangement may exist. A fragment that is no step's reactant has seldom had such a start.", "Of 161 random states and tops on covered faces, a search twice as long from another seed found one lower by over 0.1 eV for 29 (18%), by 1.12 eV at most, and only a higher one for 25. It found one for 1 of the 2 that had none.", "In 14 random cases with no spin in the narrower cells, VASP's r²SCAN+rVV10 gave the saddles' heights over their two ends within 0.008 eV of this program's on average (1.0% of their mean size), and 0.04 eV at worst."], "outcome": "The top is a saddle that was converged on DFT's forces, with a negative curvature along its mode. DFT relaxations from its two sides gave the structures before and after it. Those could stop at 0.05 eV/Å, so either may be a shelf and no true minimum.", "top_above_the_reactants_eV": {"covered": {"rev-vdW-DF2": 0.42, "r²SCAN+rVV10": 0.59, "optB88-vdW": 0.37, "RPBE": 0.37, "range": "0.22 eV, 50% of their mean size (0.22 eV without RPBE)"}, "clean": {"rev-vdW-DF2": 0.65, "r²SCAN+rVV10": 0.76, "optB88-vdW": 0.64, "RPBE": 0.5}}, "top_above_the_free_molecule_eV": {"covered": {"rev-vdW-DF2": -2.95, "r²SCAN+rVV10": -2.32, "optB88-vdW": -2.91, "RPBE": -1.14, "range": "1.81 eV, 78% of their mean size (0.63 eV without RPBE)", "signs": "agree"}, "clean": {"rev-vdW-DF2": -3.33, "r²SCAN+rVV10": -2.68, "optB88-vdW": -3.22, "RPBE": -2.11}}, "top_above_the_products_eV": {"covered": {"rev-vdW-DF2": 1.07, "r²SCAN+rVV10": 1.16, "optB88-vdW": 1.05, "RPBE": 1.1, "range": "0.11 eV, 10% of their mean size (0.11 eV without RPBE)"}, "clean": {"rev-vdW-DF2": 0.18, "r²SCAN+rVV10": 0.17, "optB88-vdW": 0.18, "RPBE": 0.22}}, "reaction_energy_eV": {"covered": {"rev-vdW-DF2": -0.65, "r²SCAN+rVV10": -0.57, "optB88-vdW": -0.68, "RPBE": -0.73, "range": "0.16 eV, 24% of their mean size (0.11 eV without RPBE)", "signs": "agree"}, "clean": {"rev-vdW-DF2": 0.47, "r²SCAN+rVV10": 0.59, "optB88-vdW": 0.45, "RPBE": 0.29}}, "rise_of_the_top_from_the_clean_face_eV": {"rev-vdW-DF2": 0.38, "r²SCAN+rVV10": 0.36, "optB88-vdW": 0.31, "RPBE": 0.96, "range": "0.65 eV, 129% of their mean size (0.07 eV without RPBE)", "signs": "agree"}, "entrance": "PET-MAD pressed the molecule through the layer onto the slab and lifted it off in several ways, and DFT relaxed only the highest point of the lowest one or two, with the height of its centre held and springs that keep its bonds from stretching far, which can raise it. A point whose layer then moved by over 0.8 Å is passed over, so the easiest way in may be lower. It lay 5.5 Å from the slab, and at -0.80 eV against the free molecule in rev-vdW-DF2. So no clear barrier over the gas was seen, but the potential may hide one further in. The layer moved by up to 0.3 Å in that relaxation, so a point further in may lie higher.", "rates": {"about": "By transition-state theory, at kT/h over the highest in free energy of the top and the two sides, with no tunnelling, diffusion or count of equivalent paths. Where two fragments meet, a constant is per site, and is to be multiplied by both coverages. The adsorbate's atoms vibrate harmonically on a rigid slab, with imaginary modes and those under 50 cm⁻¹ raised to that, which understates the entropy of what is loosely bound. They leave out the layer's own vibrations and the entropy of its arrangements.", "°C": [200, 300, 400], "forward": {"rev-vdW-DF2_zero_point_change_to_the_top_eV": -0.02, "rev-vdW-DF2_prefactor_over_the_top_at_300_°C_per_s": "7.1e+12", "log10_rate_constant_per_s": {"rev-vdW-DF2": [8.5, 9.3, 9.9], "r²SCAN+rVV10": [6.8, 7.9, 8.6], "optB88-vdW": [9.1, 9.8, 10.3], "RPBE": [9.1, 9.8, 10.3], "range": [2.3, 1.9, 1.7], "range_without_RPBE": [2.3, 1.9, 1.7]}}, "backward": {"rev-vdW-DF2_zero_point_change_to_the_top_eV": -0.02, "rev-vdW-DF2_prefactor_over_the_top_at_300_°C_per_s": "6.9e+12", "log10_rate_constant_per_s": {"rev-vdW-DF2": [1.6, 3.6, 5.0], "r²SCAN+rVV10": [0.7, 2.8, 4.3], "optB88-vdW": [1.8, 3.8, 5.2], "RPBE": [1.3, 3.3, 4.8], "range": [1.1, 1.0, 0.9], "range_without_RPBE": [1.1, 1.0, 0.9]}}, "from_the_gas": {"about": "Of an ideal gas that is trapped at every collision, and then either leaves or takes this step, on 15 sites a nm². It assumes a free way to where the path begins, which may be a ready hole in the layer, so the real chance may be orders of magnitude lower.", "collisions_per_site_and_s_at_10_Pa": [7100.0, 6400.0, 5900.0], "log10_chance_per_collision_if_the_way_in_is_free": {"rev-vdW-DF2": [0.0, 0.0, 0.0], "r²SCAN+rVV10": [0.0, 0.0, 0.0], "optB88-vdW": [0.0, 0.0, 0.0], "RPBE": [0.0, 0.0, 0.0], "range": [0.0, 0.0, 0.0], "range_without_RPBE": [0.0, 0.0, 0.0]}}}, "in_rev-vdW-DF2": {"apart": {"CoCl2*": "Co to 3 Co and 2 Si; Cl to 1 Co (×2)", "CoCl*": "Co to 3 Co and 2 Si; Cl to 1 Co; Co to a spectator's N", "Cl*": "Cl to 1 Co"}, "along_the_path": {"before": {"eV_against_the_top_on_the_structures_mesh": -0.36, "parting_Co1–Cl3_Å": 2.2, "bonded": "Co to 3 Co and 2 Si; Cl to 1 Co (×2)"}, "top": {"eV_against_the_top_on_the_structures_mesh": 0.0, "parting_Co1–Cl3_Å": 2.82, "bonded": "Co to 3 Co and 2 Si; Cl to 1 Co; Cl to 1 Si"}, "after": {"eV_against_the_top_on_the_structures_mesh": -0.3, "parting_Co1–Cl3_Å": 4.0, "bonded": "Co to 3 Co and 2 Si; Cl to 1 Co; Cl to 1 Co and 1 Si"}}, "at_the_top": {"bonds_to_the_slab_Å": {"Co1–Si(s)": [2.2, 2.26], "Co1–Co(s)": [2.52, 2.58, 2.68], "Cl2–Co(s)": [2.42], "Cl3–Si(s)": [2.36]}, "own_bonds_Å": {"Co1–Cl2": 2.23}, "bader_charge_e": -1.15, "bader_charges_e": {"Co1": 0.06, "Cl2": -0.56, "Cl3": -0.66}, "work_function_eV": {"the_layer_alone": 3.45, "with_it": 4.01}, "moment_of_the_cell_μB": 2.01, "wavenumbers_cm-1": "83i 101 114 133 145 171 184 203 295", "to_the_nearest_spectators_Å": ["Cl2–H(l) 2.78", "Cl2–H(l) 2.83", "Co1–N(l) 3.07"], "structure_Å": "Co1 0.00 0.00 1.03; Cl2 1.80 0.37 2.29; Cl3 -2.44 -0.70 2.27; Co(s) -1.42 0.33 -1.03; Si(s) 0.75 -0.68 -0.93; Si(s) 0.14 2.02 0.04; Co(s) -0.80 -2.16 -0.15; Co(s) 2.31 0.84 -0.03; Si(s) -2.89 -1.13 -0.01; H(l) 3.46 2.54 1.79; H(l) 4.41 -0.33 3.13; N(l) -0.50 2.98 1.54"}}, "doubts": ["Some of these results are doubtful; see the notes after them."], "notes_on_the_results": {"doubts": ["CoCl2* has a moment, but r²SCAN+rVV10 would make the whole slab a magnet. So that method ran without spin, and its energy includes rev-vdW-DF2's change with spin, of -0.02 eV.", "CoCl* on the clean face has a moment, but r²SCAN+rVV10 would make the whole slab a magnet. So that method ran without spin, and its energy includes rev-vdW-DF2's change with spin, of -0.07 eV.", "The top has a moment, but r²SCAN+rVV10 would make the whole slab a magnet. So that method ran without spin, and its energy includes rev-vdW-DF2's change with spin, of -0.08 eV.", "The clean face's top has a moment, but r²SCAN+rVV10 would make the whole slab a magnet. So that method ran without spin, and its energy includes rev-vdW-DF2's change with spin, of -0.02 eV."]}, "run_times": ["a search for a fragment's layers with the learned potential PET-MAD (168 atoms): 3,840 s on 16 vCPUs (AMD EPYC).", "anneals by molecular dynamics, and relaxations with a learned potential, and not DFT (132 atoms): 106 s on one shared H100.", "relaxations with a learned potential, and not DFT (132 atoms): 1 s on one shared H100.", "rev-vdW-DF2 relaxation of a slab in our DFT code, 4 runs (132 atoms): 97 to 336 s each on 16 vCPUs (AMD EPYC, Intel Xeon).", "rev-vdW-DF2 single point on a slab in our DFT code, with a search for lower electronic states, 3 runs (132 to 135 atoms): 47 to 907 s each on 16 vCPUs (Intel Xeon).", "a search for a fragment's poses with the learned potential PET-MAD (99 atoms): 795 s on 16 vCPUs (AMD EPYC).", "a search for a step's saddles with the learned potential PET-MAD, 2 runs (99 to 135 atoms): 1,313 to 2,957 s each on 16 vCPUs (AMD EPYC).", "a search for a fragment's poses among spectators with the learned potential PET-MAD (135 atoms): 2,723 s on 16 vCPUs (Intel Xeon).", "rev-vdW-DF2 search for a saddle and its ends in our DFT code, with the learned potential PET-MAD choosing the steps (135 atoms): 8,676 s on 16 vCPUs (Intel Xeon).", "r²SCAN+rVV10 single point on a slab in our DFT code, with a search for lower electronic states, 2 runs (132 to 135 atoms): 137 to 218 s each on 16 vCPUs (AMD EPYC).", "optB88-vdW single point on a slab in our DFT code, with a search for lower electronic states (132 atoms): 78 s on 16 vCPUs (AMD EPYC).", "RPBE single point on a slab in our DFT code, with a search for lower electronic states (132 atoms): 57 s on 16 vCPUs (AMD EPYC).", "rev-vdW-DF2 single point on a slab in our DFT code, with a search for lower electronic states (135 atoms): 363 s on 32 vCPUs (AMD EPYC).", "optB88-vdW single point on a slab in our DFT code, with a search for lower electronic states (135 atoms): 472 s on 32 vCPUs (AMD EPYC).", "RPBE single point on a slab in our DFT code, with a search for lower electronic states (135 atoms): 910 s on 32 vCPUs (Intel Xeon).", "rev-vdW-DF2 force constants of an adsorbate by finite differences in our DFT code (135 atoms): 1,915 s on 16 vCPUs (Intel Xeon)."]}